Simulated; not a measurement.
{"formula": "Li2SrTa2O7", "space_group": "Cmcm", "property": "infrared spectrum", "method": {"name": "r²SCAN, from the harmonic vibrations at Γ and the Born charges", "program": "dft", "known_error": "In our tests of r²SCAN on 200 measured infrared and Raman lines of 41 crystals, half of the frequencies were within 1.6% and nine in ten within 7%, soft ones worst, but no intensity was compared with a measurement."}, "notes": ["By symmetry, the optical modes are 9Ag + 12B1g + 8B2g + 7B3g, seen in Raman spectra alone; 9B1u + 11B2u + 8B3u, seen in infrared spectra alone; and 5Au, seen in neither.", "Only a few kinds of bond are examined in naming a mode's motion, so it may also stretch others.", "The lines are at their harmonic, transverse frequencies. Stability away from Γ wasn't calculated. Intensities are areas, averaged over directions and for a mole of the formula as it's written. A relative one has the largest as 100, and is null where symmetry forbids the line. Brackets give the direction of the field that is absorbed. Only the main shares of the kinetic energy are given.", "The values leave out spin–orbit coupling.", "The remaining notes are on the crystal's structure and ground state.", "The gap in r²SCAN is typically 20 to 30% too narrow, by our tests."], "caution": "Some of these results are doubtful; see the notes after them.", "structure": {"cell": {"a": 18.1, "b": 5.586, "c": 5.576}, "sites": [["Li", "8e", 0.24, 0, 0], ["Sr", "4c", 0, 0.2449, 0.25], ["Ta", "8g", 0.1155, 0.7463, 0.25], ["O", "4c", 0, 0.7911, 0.25], ["O", "8e", 0.115, 0, 0], ["O", "8e", 0.4044, 0, 0], ["O", "8g", 0.2182, 0.7202, 0.25]], "relaxed_in": "r²SCAN", "starting_structure": "a calculated one from the Materials Project"}, "values": {"infrared_active_lines": 28, "strongest_line_cm-1": 583, "its_intensity_km_per_mol": 2054, "total_intensity_km_per_mol": 16031, "highest_polar_longitudinal_frequency_cm-1": 921, "lines": [{"frequency_cm-1": 70, "symmetry": "B2g", "relative_intensity": null, "raman_active": true, "kinetic_energy": "Ta 88%"}, {"frequency_cm-1": 72, "symmetry": "B1g", "relative_intensity": null, "raman_active": true, "kinetic_energy": "Ta 96%"}, {"frequency_cm-1": 79, "symmetry": "B1u (∥ c)", "relative_intensity": 18, "raman_active": false, "kinetic_energy": "O 72%, Sr 26%"}, {"frequency_cm-1": 95, "symmetry": "B2g", "relative_intensity": null, "raman_active": true, "kinetic_energy": "O 91%"}, {"frequency_cm-1": 111, "symmetry": "B3g", "relative_intensity": null, "raman_active": true, "kinetic_energy": "O 52%, Sr 46%"}, {"frequency_cm-1": 118, "symmetry": "B1g", "relative_intensity": null, "raman_active": true, "kinetic_energy": "Ta 79%"}, {"frequency_cm-1": 119, "symmetry": "Ag", "relative_intensity": null, "raman_active": true, "kinetic_energy": "O 77%, Ta 16%"}, {"frequency_cm-1": 125, "symmetry": "B1g", "relative_intensity": null, "raman_active": true, "kinetic_energy": "Sr 81%"}, {"frequency_cm-1": 133, "symmetry": "B2u (∥ b)", "relative_intensity": 41, "raman_active": false, "kinetic_energy": "Sr 42%, Ta 39%, O 18%"}, {"frequency_cm-1": 134, "symmetry": "B1u (∥ c)", "relative_intensity": 68, "raman_active": false, "kinetic_energy": "O 37%, Ta 36%, Sr 22%"}, {"frequency_cm-1": 137, "symmetry": "Ag", "relative_intensity": null, "raman_active": true, "kinetic_energy": "Ta 41%, Sr 34%, O 25%"}, {"frequency_cm-1": 137, "symmetry": "B3g", "relative_intensity": null, "raman_active": true, "kinetic_energy": "O 47%, Sr 42%"}, {"frequency_cm-1": 142, "symmetry": "B1u (∥ c)", "relative_intensity": 22, "raman_active": false, "kinetic_energy": "O 60%, Sr 35%"}, {"frequency_cm-1": 143, "symmetry": "Ag", "relative_intensity": null, "raman_active": true, "kinetic_energy": "Sr 47%, Ta 46%"}, {"frequency_cm-1": 153, "symmetry": "B2u (∥ b)", "relative_intensity": 65, "raman_active": false, "kinetic_energy": "O 46%, Sr 41%"}, {"frequency_cm-1": 156, "symmetry": "Au", "relative_intensity": null, "raman_active": false, "kinetic_energy": "O 61%, Ta 28%"}, {"frequency_cm-1": 158, "symmetry": "B3u (∥ a)", "relative_intensity": 0, "raman_active": false, "kinetic_energy": "Sr 80%, Ta 17%"}, {"frequency_cm-1": 182, "symmetry": "B2u (∥ b)", "relative_intensity": 0, "raman_active": false, "kinetic_energy": "Ta 77%"}, {"frequency_cm-1": 210, "symmetry": "B2g", "relative_intensity": null, "raman_active": true, "kinetic_energy": "O 97%"}, {"frequency_cm-1": 214, "symmetry": "B1g", "relative_intensity": null, "raman_active": true, "kinetic_energy": "O 92%"}, {"frequency_cm-1": 217, "symmetry": "B1u (∥ c)", "relative_intensity": 15, "raman_active": false, "kinetic_energy": "O 67%, Li 31%"}, {"frequency_cm-1": 219, "symmetry": "B3u (∥ a)", "relative_intensity": 61, "raman_active": false, "kinetic_energy": "O 63%, Li 21%, Ta 16%"}, {"frequency_cm-1": 227, "symmetry": "B1u (∥ c)", "relative_intensity": 26, "raman_active": false, "kinetic_energy": "Li 75%, O 24%"}, {"frequency_cm-1": 231, "symmetry": "B2u (∥ b)", "relative_intensity": 27, "raman_active": false, "kinetic_energy": "O 84%"}, {"frequency_cm-1": 231, "symmetry": "Ag", "relative_intensity": null, "raman_active": true, "kinetic_energy": "Ta 50%, O 27%, Sr 16%"}, {"frequency_cm-1": 235, "symmetry": "B3u (∥ a)", "relative_intensity": 38, "raman_active": false, "kinetic_energy": "Ta 54%, O 34%"}, {"frequency_cm-1": 240, "symmetry": "B3g", "relative_intensity": null, "raman_active": true, "kinetic_energy": "Ta 72%, O 18%"}, {"frequency_cm-1": 244, "symmetry": "B2g", "relative_intensity": null, "raman_active": true, "kinetic_energy": "Li 82%, O 17%"}, {"frequency_cm-1": 255, "symmetry": "B3g", "relative_intensity": null, "raman_active": true, "kinetic_energy": "Li 63%, O 37%"}, {"frequency_cm-1": 257, "symmetry": "Au", "relative_intensity": null, "raman_active": false, "kinetic_energy": "O 50%, Ta 42%"}, {"frequency_cm-1": 276, "symmetry": "Au", "relative_intensity": null, "raman_active": false, "kinetic_energy": "O 81%, Li 17%"}, {"frequency_cm-1": 279, "symmetry": "B1u (∥ c)", "relative_intensity": 16, "raman_active": false, "kinetic_energy": "O 83%, Li 16%"}, {"frequency_cm-1": 287, "symmetry": "Ag", "relative_intensity": null, "raman_active": true, "kinetic_energy": "O 57%, Li 42%"}, {"frequency_cm-1": 291, "symmetry": "B2u (∥ b)", "relative_intensity": 46, "raman_active": false, "kinetic_energy": "Li 67%, O 32%"}, {"frequency_cm-1": 300, "symmetry": "B3u (∥ a)", "relative_intensity": 9, "raman_active": false, "kinetic_energy": "O 61%, Ta 32%"}, {"frequency_cm-1": 313, "symmetry": "B1g", "relative_intensity": null, "raman_active": true, "kinetic_energy": "O 76%, Li 23%"}, {"frequency_cm-1": 322, "symmetry": "B3g", "relative_intensity": null, "raman_active": true, "kinetic_energy": "O 70%, Li 29%"}, {"frequency_cm-1": 327, "symmetry": "Au", "relative_intensity": null, "raman_active": false, "kinetic_energy": "Li 47%, O 27%, Ta 25%"}, {"frequency_cm-1": 331, "symmetry": "B2u (∥ b)", "relative_intensity": 3, "raman_active": false, "kinetic_energy": "O 91%"}, {"frequency_cm-1": 358, "symmetry": "B2g", "relative_intensity": null, "raman_active": true, "kinetic_energy": "O 83%, Li 16%"}, {"frequency_cm-1": 364, "symmetry": "Ag", "relative_intensity": null, "raman_active": true, "kinetic_energy": "Li 43%, O 30%, Ta 25%"}, {"frequency_cm-1": 378, "symmetry": "B1u (∥ c)", "relative_intensity": 21, "raman_active": false, "kinetic_energy": "Li 63%, O 37%"}, {"frequency_cm-1": 388, "symmetry": "Au", "relative_intensity": null, "raman_active": false, "kinetic_energy": "O 81%, Li 16%"}, {"frequency_cm-1": 392, "symmetry": "B3g", "relative_intensity": null, "raman_active": true, "kinetic_energy": "O 78%, Ta 16%"}, {"frequency_cm-1": 396, "symmetry": "B1g", "relative_intensity": null, "raman_active": true, "kinetic_energy": "Li 77%, O 23%"}, {"frequency_cm-1": 399, "symmetry": "B2g", "relative_intensity": null, "raman_active": true, "kinetic_energy": "Li 99%"}, {"frequency_cm-1": 425, "symmetry": "B3u (∥ a)", "relative_intensity": 0, "raman_active": false, "kinetic_energy": "O 99%"}, {"frequency_cm-1": 429, "symmetry": "B1g", "relative_intensity": null, "raman_active": true, "kinetic_energy": "O 83%, Li 17%"}, {"frequency_cm-1": 437, "symmetry": "B3u (∥ a)", "relative_intensity": 10, "raman_active": false, "kinetic_energy": "Li 57%, O 27%, Ta 15%"}, {"frequency_cm-1": 438, "symmetry": "Ag", "relative_intensity": null, "raman_active": true, "kinetic_energy": "O 87%"}, {"frequency_cm-1": 446, "symmetry": "B2u (∥ b)", "relative_intensity": 2, "raman_active": false, "kinetic_energy": "O 82%, Li 18%"}, {"frequency_cm-1": 450, "symmetry": "Ag", "relative_intensity": null, "raman_active": true, "kinetic_energy": "O 97%"}, {"frequency_cm-1": 452, "symmetry": "B3g", "relative_intensity": null, "raman_active": true, "kinetic_energy": "O 99%"}, {"frequency_cm-1": 456, "symmetry": "B1g", "relative_intensity": null, "raman_active": true, "kinetic_energy": "O 56%, Li 44%", "motion": "stretches Ta–O"}, {"frequency_cm-1": 471, "symmetry": "B2u (∥ b)", "relative_intensity": 6, "raman_active": false, "kinetic_energy": "Li 66%, O 34%"}, {"frequency_cm-1": 494, "symmetry": "B1g", "relative_intensity": null, "raman_active": true, "kinetic_energy": "O 73%, Li 27%", "motion": "stretches Ta–O"}, {"frequency_cm-1": 557, "symmetry": "B3u (∥ a)", "relative_intensity": 73, "raman_active": false, "kinetic_energy": "O 98%", "motion": "stretches Ta–O"}, {"frequency_cm-1": 571, "symmetry": "B2g", "relative_intensity": null, "raman_active": true, "kinetic_energy": "O 99%", "motion": "stretches Ta–O"}, {"frequency_cm-1": 582, "symmetry": "B1g", "relative_intensity": null, "raman_active": true, "kinetic_energy": "O 99%", "motion": "stretches Ta–O"}, {"frequency_cm-1": 583, "symmetry": "B1u (∥ c)", "relative_intensity": 100, "raman_active": false, "kinetic_energy": "O 99%", "motion": "stretches Ta–O"}, {"frequency_cm-1": 596, "symmetry": "B2u (∥ b)", "relative_intensity": 95, "raman_active": false, "kinetic_energy": "O 99%", "motion": "stretches Ta–O"}, {"frequency_cm-1": 623, "symmetry": "B2g", "relative_intensity": null, "raman_active": true, "kinetic_energy": "O 100%", "motion": "stretches Ta–O"}, {"frequency_cm-1": 629, "symmetry": "B1u (∥ c)", "relative_intensity": 0, "raman_active": false, "kinetic_energy": "O 100%", "motion": "stretches Ta–O"}, {"frequency_cm-1": 717, "symmetry": "B1g", "relative_intensity": null, "raman_active": true, "kinetic_energy": "O 86%", "motion": "stretches Ta–O"}, {"frequency_cm-1": 720, "symmetry": "B2u (∥ b)", "relative_intensity": 0, "raman_active": false, "kinetic_energy": "O 85%", "motion": "stretches Ta–O"}, {"frequency_cm-1": 793, "symmetry": "B3u (∥ a)", "relative_intensity": 17, "raman_active": false, "kinetic_energy": "O 96%", "motion": "stretches Ta–O"}, {"frequency_cm-1": 798, "symmetry": "Ag", "relative_intensity": null, "raman_active": true, "kinetic_energy": "O 92%", "motion": "stretches Ta–O"}, {"frequency_cm-1": 921, "symmetry": "B2u (∥ b)", "relative_intensity": 0, "raman_active": false, "kinetic_energy": "O 99%", "motion": "stretches Ta–O"}, {"frequency_cm-1": 923, "symmetry": "B1g", "relative_intensity": null, "raman_active": true, "kinetic_energy": "O 99%", "motion": "stretches Ta–O"}]}, "ground_state": {"method": "r²SCAN", "program": "dft", "energy_above_hull_meV_per_atom": 0, "magnetic_order": "none"}, "notes_on_the_results": {"notes": ["The second strongest line, at 596 cm⁻¹, is 95% as strong as the strongest, so a small error could make them change places.", "The Born charges, as means over directions and each element's atoms, are 1.12 for Li, 2.39 for Sr, 7.21 for Ta and −2.72 for O. A line's dipole needn't follow from the mean Born charges, since their principal values run from −5.83 to −1.44 for O."]}, "run_times": {"this_property": ["r²SCAN DFPT Γ-point phonons, permittivity and Born charges with their ground state (24 atoms, 75 k-points, further k-points of its own for the field's response): 67 s on 16 vCPUs (AMD EPYC)."]}}